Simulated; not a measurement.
{"formula": "AlSiO3(OH)", "space_group": "P2_1/c", "property": "surface energy and band edges", "of": {"face": "(0 0 1)", "termination": "O, with SiH at 0.40 Å beneath it as cut"}, "method": {"name": "r²SCAN on a slab, with HSE06 for the band edges that are marked so", "program": "dft", "known_error": "In our tests on ten faces, ionisation energies were on average 0.4 eV off in HSE06 and 0.8 in r²SCAN, and up to 1.1 and 1.7 too low (MgO), and seven faces' affinities 0.3 and 0.4 eV off on average, and up to 0.9 and 1.2; the surface energy is untested."}, "notes": ["The band edges are the crystal's own, and leave out the face's states in the gap.", "The cut parts a slightly buckled plane of atoms, and a face that ends in the whole plane can have very different values.", "The cut breaks 13.1 Si–O (1.72 to 1.77 Å), 6.5 Al–O (1.95 Å) and 6.5 H–O (1.00 Å) bonds per nm², for the two new faces together.", "The slab is bare and stoichiometric. A learned potential (PET-OMat) chose its cut and starting positions, from which r²SCAN relaxed it, with its middle held. A reconstruction may have been missed.", "The remaining notes are on the crystal's structure and ground state.", "The measured crystal that matches it was made under high pressure, and may be only metastable at normal pressure.", "The gap in r²SCAN is typically 20 to 30% too narrow, by our tests."], "caution": "Some of these results are doubtful; see the notes after them.", "values": {"surface_energy_J_per_m2": 1.58, "ionisation_energy_eV": 7.09, "electron_affinity_eV": 0.2, "ionisation_energy_hse06_eV": 7.93, "electron_affinity_hse06_eV": -0.09, "gap_at_face_eV": 4.91, "empty_surface_states_below_conduction_bottom_eV": 1.98, "tensile_surface_stress_averaged_over_directions_N_per_m": 4.9, "outer_atoms_move_out_from_slab_middle_A": {"O": 0.04}}, "structure": {"cell": {"a": 7.002, "b": 4.373, "c": 9.185, "beta": 129.99}, "sites": [["Al", "4e", 0.1397, 0.029, 0.4353], ["H", "4e", 0.1373, 0.5359, 0.6878], ["Si", "4e", 0.4076, 0.0265, 0.8199], ["O", "4e", 0.1307, 0.7037, 0.7592], ["O", "4e", 0.1376, 0.1945, 0.6243], ["O", "4e", 0.3734, 0.1886, 0.9796], ["O", "4e", 0.3938, 0.7007, 0.1535]], "relaxed_in": "r²SCAN", "starting_structure": "a measured one from the Crystallography Open Database", "slab": {"atoms": 84, "thickness_A": 21.1, "surface_cell": {"a": 4.37, "b": 7.0, "gamma": 90.0}}}, "ground_state": {"method": "r²SCAN", "program": "dft", "energy_above_hull_meV_per_atom": 63, "magnetic_order": "none"}, "notes_on_the_results": {"notes": ["Relaxing forms new H–O bonds of 0.96 Å in place of severed ones.", "It moves H atoms by up to 1.4 Å, so the values are of a face that has rearranged, and may no longer end as it was cut.", "The gap is wider than any in our tests, so the band edges may be off by more than in those."]}, "run_times": {"this_property": ["The learned potential PET-OMat, first guess at the structure, which DFT may not use (28 atoms): 13 s on 4 vCPUs (AMD EPYC).", "The learned potential PET-OMat, screening and relaxations of candidate slabs, 4 runs: from 3.1 min (at most 128 atoms, 1 face) to 14 min (at most 128 atoms, 12 faces) on 16 vCPUs, summing to 31 min.", "r²SCAN relaxation in a fixed cell, 6 runs (cell with vacuum): from 36 s (84 atoms, 12 k-points, 6 steps) to 1.7 min (56 atoms, 12 k-points, 10 steps) on 16 vCPUs (Intel Xeon), summing to 5.6 min.", "r²SCAN single point, 8 runs (cell with vacuum): from 13 s (56 atoms, 6 k-points) to 42 s (140 atoms, 10 k-points) on 16 vCPUs (Intel Xeon), summing to 3.4 min.", "r²SCAN single point, 4 runs: from 10 s (28 atoms, 60 k-points) to 27 s (56 atoms, 6 k-points, cell with vacuum) on 4 vCPUs (Intel Xeon), summing to 58 s.", "r²SCAN single point with band energies, 3 runs (cell with vacuum): from 48 s (84 atoms, 15 k-points, bands at 35 k-points) to 1.8 min (140 atoms, 10 k-points, bands at 21 k-points) on 16 vCPUs (Intel Xeon), summing to 3.7 min.", "r²SCAN single point with band energies (28 atoms, 45 k-points, bands at 1 k-point): 8 s on 4 vCPUs (Intel Xeon).", "HSE06 single point, 4 runs: from 34 s (56 atoms, 6 k-points, cell with vacuum) to 2.0 min (84 atoms, 6 k-points, cell with vacuum) on 16 vCPUs (Intel Xeon), summing to 4.2 min.", "Together these used 13 vCPU-hours.", "These runs were for 3 cuts of its faces together."]}}